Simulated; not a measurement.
{"material": "amorphous SiO₂/largely crystalline HfO₂ with an oxide layer of 50% Al and 50% Sc", "family": "dipole layers between amorphous silica and largely crystalline hafnia", "design": {"dopant": "Sc", "codopant": "Al", "share": 50}, "added_cations_1e14_per_cm2": {"Al": 3.63, "Sc": 3.63}, "method": "Learned potentials made this structure. NEP89 quenched the two films, and PET-MAD relaxed them, and then, with every mass set to 25 u, melted the middle of the stack at 5000 K, held it at 3200 K for 4.5 ps, cooled it to 1400 K in 9 ps and then to 100 K, and relaxed it. r²SCAN at 500 eV (PAW, Γ point, dipole correction) then relaxed it for up to 12 steps, towards 0.12 eV/Å. Atoms tagged 0 stayed where the potentials put them, and those tagged 2 moved as one body. The undoped stacks' and crystalline oxides' values were calculated beforehand in the DFT code, with the same PAW files. A threshold shift is the vacuum step of a blank, which is the same stack with a layer of HfO₂, less this stack's.", "check_against_measurements": "This method missed its check: for six elements, differences between mean shifts were 0.32 V off, where 0.25 was allowed and predicting no change gives 0.44. That supports a large change's direction, and not its size. The other quantities are unchecked. Measured with Al alone, in other stacks: +40 mV for each 10¹⁴/cm² (Suarez-Segovia et al., IEEE Electron Device Letters), and +0.12 V for 0.56 nm of its oxide (Zheng et al., IEEE Transactions on Electron Devices, 2022). Measured with Sc alone, in other stacks: −0.05 V for a whole film of its oxide, with fixed charge taken out (Adachi et al., ECS Transactions 11(4), 157, 2007).", "limits": "There is no silicon channel, gate metal or fixed charge, and the layer was put at the interface by hand. The potentials have no explicit long-range electrostatics. PET-MAD's energies favour large dipoles more than r²SCAN's do, so it probably exaggerates differences between layers. The slab's free faces can set its gap. The melt's height is fixed by an assumed volume for each oxide, which the added thickness mostly repeats.", "note": "This is one small glass. Its step scatters from glass to glass by 0.6 to 1.2 V, depending on the layer, so only the mean of many is a prediction. A state's shares are as the DFT code divides it among the atoms, and another division would give other shares.", "zero_of_the_shifts": "The blank only adds HfO₂ to HfO₂, which should shift nothing, yet its vacuum step lies 0.26 ± 0.05 V from that of the stack with no layer, for an unknown cause. So the zero of these shifts is unsure by about that much, and those from the blank were mostly more negative than the measured ones. This layer's mean shift is negative from the blank and positive from the stack with no layer, so the calculation doesn't show which way it moves a threshold.", "threshold_shift_of_all_cells_V": {"mean": -0.108, "standard_error": 0.071, "cells": 127, "mean_from_the_stack_with_no_layer": 0.156}, "r2SCAN": {"vacuum_step_hafnia_less_silica_eV": -0.825, "slab_gap_eV": 4.278, "highest_filled_state_shares": {"O": 0.94, "Si": 0.0, "Hf": 0.04, "Al": 0.01, "Sc": 0.01}, "lowest_empty_state_shares": {"O": 0.28, "Si": 0.01, "Hf": 0.12, "Al": 0.02, "Sc": 0.57}, "threshold_shift_V": -0.265, "largest_force_left_eV_per_angstrom": 0.088, "dopants": {"Al": {"effective_coordination_number": 4.32, "oxygen_bond_angstrom": 1.807, "share_of_its_oxygens_on_Si": 0.33, "share_of_its_oxygens_on_Hf": 0.56}, "Sc": {"effective_coordination_number": 4.7, "oxygen_bond_angstrom": 2.073, "share_of_its_oxygens_on_Si": 0.17, "share_of_its_oxygens_on_Hf": 0.72}}, "Si_O_Si_bridges": 45, "oxygens_on_one_Si": 6, "O_O_bonds": 0}, "structure_from_the_learned_potentials": {"cell_angstrom": [10.5, 10.5, 29.0], "elements": "O O O Si O O Si Si O O O O O O Si O O Si Si O O O Si O O Si Si Si Si O O O Si Si O O O O O O O O O Si O Si O O O O O O Si Si Si O Si O Si O Si O O Si O Si Si O O O O O O O Hf Hf O O O Hf O O O Hf O Hf Hf O O O O Hf O Hf O O Hf O Hf O Hf O O Hf O Hf O O O O O O Hf O O O O Hf Hf Hf O O O O O Hf O Hf O O O Hf Hf Hf O O Hf O Hf O O O O O O Al Al O O O O Sc O Sc O O Al O Sc O Sc O O Al", "tags": "01010100010011000111100111110000001010000111001100110011100000001111001121211112211112222111111121111222212212222111221122211112121121122122112111111111111111111111", "positions_angstrom": [[1.491, 1.993, 9.035], [1.822, 4.482, 10.243], [9.067, 2.102, 5.529], [4.807, 9.419, 11.837], [9.126, 8.83, 7.687], [2.342, 6.418, 13.092], [10.117, 4.784, 8.411], [3.852, 3.66, 6.698], [1.049, 8.034, 7.753], [4.878, 8.745, 10.365], [8.272, 7.332, 5.686], [5.706, 0.946, 8.256], [7.402, 2.065, 10.063], [0.252, 10.143, 9.314], [5.2, 6.271, 7.313], [8.322, 10.027, 5.491], [3.523, 3.583, 8.258], [0.68, 1.009, 10.066], [0.476, 4.747, 11.146], [9.081, 2.495, 14.766], [8.791, 8.529, 11.885], [2.605, 4.09, 5.786], [10.39, 8.672, 8.689], [1.662, 0.641, 11.326], [10.475, 6.222, 11.87], [8.446, 1.978, 11.323], [7.692, 9.695, 11.55], [7.781, 3.052, 13.987], [1.323, 4.971, 6.16], [8.034, 4.657, 5.883], [4.728, 7.453, 6.307], [4.507, 6.543, 8.76], [7.152, 0.854, 9.007], [3.943, 8.838, 6.603], [2.7, 7.462, 10.502], [4.949, 4.838, 6.608], [9.849, 4.636, 9.983], [9.481, 3.463, 7.707], [6.614, 1.457, 5.81], [8.233, 0.871, 7.788], [0.058, 4.29, 5.421], [7.396, 10.001, 9.95], [2.712, 1.619, 13.589], [3.875, 7.887, 9.435], [1.112, 4.947, 7.788], [1.286, 8.006, 6.141], [9.937, 1.861, 10.674], [3.32, 2.577, 10.894], [4.82, 10.1, 6.176], [6.773, 6.34, 7.574], [8.146, 3.163, 12.38], [10.169, 7.688, 9.909], [9.26, 3.594, 6.09], [5.319, 1.043, 6.666], [2.568, 3.187, 9.551], [3.679, 8.61, 12.704], [2.979, 1.367, 11.947], [9.29, 6.03, 7.771], [9.034, 8.709, 6.062], [0.013, 8.662, 5.413], [8.076, 6.075, 6.69], [2.578, 8.879, 5.752], [1.52, 6.485, 5.663], [8.101, 0.973, 6.165], [6.333, 9.306, 12.351], [2.459, 7.689, 12.122], [10.18, 7.796, 11.512], [0.995, 8.491, 12.208], [3.565, 8.89, 8.182], [4.25, 2.17, 6.27], [4.319, 0.453, 11.847], [8.247, 0.586, 12.146], [7.063, 5.265, 22.881], [6.291, 10.421, 19.559], [4.351, 5.502, 22.981], [1.637, 10.468, 17.787], [0.391, 8.686, 17.348], [1.058, 9.895, 19.662], [8.123, 5.13, 17.652], [4.467, 1.599, 23.02], [8.375, 0.15, 23.023], [2.557, 1.482, 18.609], [8.412, 7.562, 18.605], [4.955, 9.03, 19.318], [8.338, 2.312, 17.452], [7.132, 7.192, 22.194], [1.568, 3.458, 21.412], [5.429, 7.215, 23.414], [0.148, 3.382, 23.0], [6.496, 2.042, 14.19], [0.101, 10.413, 14.744], [6.73, 3.573, 17.818], [4.786, 4.526, 14.525], [1.672, 7.118, 18.11], [9.88, 0.381, 18.123], [2.844, 5.423, 17.64], [9.725, 8.972, 22.816], [0.23, 7.265, 19.709], [4.228, 5.33, 19.234], [0.133, 3.62, 18.61], [9.398, 1.039, 16.062], [8.191, 7.95, 23.587], [8.478, 6.075, 21.05], [9.341, 5.002, 22.574], [5.858, 1.849, 21.587], [2.025, 3.219, 17.864], [2.881, 2.009, 21.939], [5.061, 5.289, 21.166], [8.527, 1.13, 20.666], [2.496, 4.914, 22.418], [3.145, 10.391, 23.18], [8.65, 8.906, 21.106], [6.553, 3.77, 21.432], [2.321, 7.379, 16.028], [3.585, 9.522, 20.835], [2.683, 3.902, 19.72], [10.424, 6.662, 23.06], [4.34, 8.829, 22.65], [3.2, 5.432, 15.58], [4.141, 8.794, 16.013], [4.798, 3.549, 23.495], [5.659, 10.41, 23.14], [8.186, 3.189, 22.479], [7.429, 6.794, 15.699], [2.703, 6.651, 19.915], [9.674, 8.966, 19.24], [3.269, 3.34, 16.287], [9.552, 1.694, 22.357], [8.072, 3.687, 19.8], [0.373, 0.244, 22.968], [5.802, 2.215, 16.595], [9.362, 2.16, 19.148], [6.995, 0.009, 21.515], [9.436, 5.586, 19.169], [10.281, 6.776, 14.547], [3.044, 7.242, 22.876], [1.854, 0.112, 21.447], [5.64, 8.782, 17.338], [1.46, 6.72, 21.669], [5.965, 8.663, 21.247], [0.455, 1.807, 20.796], [0.19, 4.985, 20.955], [1.002, 8.688, 21.783], [5.551, 3.727, 19.398], [4.895, 10.493, 15.224], [1.636, 0.852, 14.865], [6.073, 5.639, 15.228], [1.079, 1.654, 16.42], [3.148, 8.977, 18.015], [7.515, 4.528, 14.68], [0.07, 6.018, 17.467], [4.517, 2.611, 14.971], [1.464, 4.791, 15.043], [9.085, 5.722, 15.853], [4.762, 6.978, 15.276], [5.631, 5.183, 17.059], [0.83, 5.557, 13.61], [5.384, 7.007, 19.158], [6.758, 7.06, 17.572], [0.594, 4.067, 12.574], [0.691, 8.447, 15.32], [2.355, 9.964, 15.725], [7.84, 10.452, 15.858], [6.384, 0.804, 15.599]]}, "structure_after_r2SCAN": {"cell_angstrom": [10.5, 10.5, 29.0], "elements": "O O O Si O O Si Si O O O O O O Si O O Si Si O O O Si O O Si Si Si Si O O O Si Si O O O O O O O O O Si O Si O O O O O O Si Si Si O Si O Si O Si O O Si O Si Si O O O O O O O Hf Hf O O O Hf O O O Hf O Hf Hf O O O O Hf O Hf O O Hf O Hf O Hf O O Hf O Hf O O O O O O Hf O O O O Hf Hf Hf O O O O O Hf O Hf O O O Hf Hf Hf O O Hf O Hf O O O O O O Al Al O O O O Sc O Sc O O Al O Sc O Sc O O Al", "tags": "01010100010011000111100111110000001010000111001100110011100000001111001121211112211112222111111121111222212212222111221122211112121121122122112111111111111111111111", "positions_angstrom": [[1.491, 1.993, 9.035], [1.85, 4.456, 10.217], [9.067, 2.102, 5.529], [4.923, 9.373, 11.79], [9.126, 8.83, 7.687], [2.518, 6.31, 12.975], [10.117, 4.784, 8.411], [3.852, 3.66, 6.698], [1.049, 8.034, 7.753], [4.971, 8.681, 10.331], [8.272, 7.332, 5.686], [5.706, 0.946, 8.256], [7.426, 2.084, 10.013], [0.272, 10.133, 9.295], [5.2, 6.271, 7.313], [8.322, 10.027, 5.491], [3.523, 3.583, 8.258], [0.728, 0.978, 10.044], [0.502, 4.707, 11.105], [9.308, 2.469, 14.463], [8.913, 8.56, 11.89], [2.605, 4.09, 5.786], [10.39, 8.672, 8.689], [1.776, 0.588, 11.239], [10.603, 6.198, 11.798], [8.506, 1.986, 11.231], [7.786, 9.695, 11.53], [7.971, 3.04, 13.782], [1.323, 4.971, 6.16], [8.034, 4.657, 5.883], [4.728, 7.453, 6.307], [4.507, 6.543, 8.76], [7.152, 0.854, 9.007], [3.943, 8.838, 6.603], [2.73, 7.486, 10.461], [4.949, 4.838, 6.608], [9.853, 4.612, 9.974], [9.481, 3.463, 7.707], [6.614, 1.457, 5.81], [8.233, 0.871, 7.788], [0.058, 4.29, 5.421], [7.436, 10.002, 9.936], [2.899, 1.644, 13.397], [3.913, 7.892, 9.417], [1.112, 4.947, 7.788], [1.286, 8.006, 6.141], [9.998, 1.837, 10.627], [3.426, 2.552, 10.78], [4.82, 10.1, 6.176], [6.773, 6.34, 7.574], [8.264, 3.256, 12.182], [10.215, 7.693, 9.917], [9.26, 3.594, 6.09], [5.319, 1.043, 6.666], [2.579, 3.169, 9.519], [3.782, 8.582, 12.665], [3.118, 1.325, 11.794], [9.29, 6.03, 7.771], [9.034, 8.709, 6.062], [0.013, 8.662, 5.413], [8.076, 6.075, 6.69], [2.578, 8.879, 5.752], [1.52, 6.485, 5.663], [8.101, 0.973, 6.165], [6.438, 9.246, 12.316], [2.574, 7.642, 12.081], [10.277, 7.778, 11.521], [1.11, 8.433, 12.246], [3.565, 8.89, 8.182], [4.25, 2.17, 6.27], [4.444, 0.402, 11.686], [8.298, 0.615, 12.086], [7.347, 5.227, 22.506], [6.56, 10.393, 19.182], [4.635, 5.464, 22.606], [1.896, 10.468, 17.458], [0.647, 8.672, 17.006], [1.322, 9.873, 19.3], [8.335, 5.132, 17.364], [4.751, 1.562, 22.646], [8.659, 0.113, 22.648], [2.801, 1.495, 18.245], [8.682, 7.571, 18.214], [5.22, 9.014, 18.95], [8.587, 2.301, 17.099], [7.416, 7.155, 21.82], [1.853, 3.42, 21.037], [5.713, 7.177, 23.039], [0.433, 3.345, 22.626], [6.7, 2.018, 13.914], [0.306, 10.398, 14.435], [6.963, 3.531, 17.458], [5.011, 4.509, 14.165], [1.936, 7.109, 17.766], [10.127, 0.359, 17.765], [3.116, 5.444, 17.276], [10.009, 8.935, 22.441], [0.495, 7.244, 19.361], [4.505, 5.3, 18.861], [0.368, 3.615, 18.247], [9.592, 0.999, 15.746], [8.475, 7.913, 23.213], [8.762, 6.038, 20.675], [9.625, 4.964, 22.2], [6.142, 1.811, 21.213], [2.25, 3.229, 17.483], [3.165, 1.971, 21.564], [5.345, 5.252, 20.791], [8.815, 1.075, 20.293], [2.781, 4.877, 22.043], [3.43, 10.354, 22.805], [8.934, 8.868, 20.731], [6.837, 3.733, 21.058], [2.558, 7.377, 15.668], [3.863, 9.503, 20.458], [2.941, 3.896, 19.327], [10.708, 6.624, 22.686], [4.624, 8.791, 22.276], [3.422, 5.421, 15.222], [4.358, 8.768, 15.66], [5.082, 3.512, 23.12], [5.943, 10.372, 22.766], [8.47, 3.152, 22.104], [7.651, 6.771, 15.365], [2.982, 6.633, 19.552], [9.938, 8.944, 18.877], [3.539, 3.343, 15.956], [9.836, 1.656, 21.983], [8.338, 3.634, 19.452], [0.657, 0.207, 22.593], [6.007, 2.146, 16.295], [9.621, 2.138, 18.794], [7.279, -0.028, 21.14], [9.723, 5.548, 18.831], [10.464, 6.763, 14.333], [3.328, 7.205, 22.502], [2.138, 0.075, 21.072], [5.876, 8.769, 16.957], [1.745, 6.682, 21.294], [6.25, 8.626, 20.873], [0.723, 1.792, 20.41], [0.475, 4.947, 20.584], [1.287, 8.651, 21.409], [5.812, 3.683, 19.044], [5.09, 10.461, 14.842], [1.815, 0.845, 14.594], [6.283, 5.624, 14.921], [1.285, 1.662, 16.102], [3.399, 8.963, 17.655], [7.709, 4.469, 14.527], [0.323, 6.005, 17.142], [4.742, 2.591, 14.646], [1.62, 4.73, 14.919], [9.286, 5.687, 15.61], [4.991, 6.955, 14.93], [5.855, 5.142, 16.718], [0.975, 5.492, 13.51], [5.646, 6.988, 18.795], [7.014, 7.06, 17.239], [0.626, 4.011, 12.519], [0.919, 8.454, 14.998], [2.568, 9.959, 15.398], [8.042, 10.421, 15.512], [6.568, 0.744, 15.292]]}, "run_times": ["melt and quench of 2 cells with the learned potential PET-MAD, 64 runs (164 atoms): 2,060 to 5,225 s each on 4 vCPUs (AMD EPYC, Intel Xeon).", "r²SCAN relaxation, 128 runs (164 atoms): 98 to 963 s each on 16 vCPUs (AMD EPYC, Intel Xeon).", "HSE06 single point, 4 runs (164 atoms): 377 to 1,376 s each on 16 vCPUs (AMD EPYC, Intel Xeon)."]}